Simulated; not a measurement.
{"formula": "Cs4CaBr6", "space_group": "R-3c", "property": "refractive index and optical absorption", "method": {"name": "r²SCAN+rVV10 by independent particles, moved to HSE06's gap, without excitons, local fields, phonons or spin–orbit coupling", "program": "dft", "known_error": "In our tests on 54 crystals with direct gaps over 1.2 eV, it missed the refractive index measured below the gap by 3% on average, while Abbe numbers were about a quarter too high, and absorption near the edge was often only half the measured."}, "notes": ["The onsets rest on HSE06's gap, which is too narrow in such halides, and leave out excitons, which lower a real edge and so take back part of that error. In our tests on five, that gap lay from 1.5 eV under the measured edge of absorption to 0.3 above it.", "The remaining notes are on the crystal's structure and ground state.", "The gap of a halide in r²SCAN+rVV10 is typically 25 to 35% too narrow, by our tests."], "caution": "Some of these results are doubtful; see the notes after them.", "values": {"refractive_index_at_long_wavelengths": 1.68, "electronic_permittivity": 2.82, "refractive_index_at_589_nm": 1.71, "refractive_index_at_589_nm_by_polarisation": {"across c": 1.7, "along c": 1.71}, "birefringence_at_long_wavelengths": 0.01, "birefringence_at_589_nm": 0.011, "abbe_number": 37, "onset_of_direct_absorption_at_1_per_μm_eV": 5.58, "onset_above_band_gap_eV": 0.03, "onset_of_direct_absorption_at_10_per_μm_eV": 6.32, "direct_absorption_at_589_nm_per_μm": 0, "efficiency_of_an_ideal_solar_cell_0.5_μm_thick_by_direct_absorption_percent": 0.0}, "structure": {"cell": {"a": 13.484, "c": 17.21}, "sites": [["Cs", "6a", 0, 0, 0.25], ["Cs", "18e", 0.3704, 0, 0.25], ["Ca", "6b", 0, 0, 0], ["Br", "36f", 0.0254, 0.1872, 0.4022]], "relaxed_in": "r²SCAN+rVV10", "starting_structure": "a calculated one from the Alexandria database"}, "ground_state": {"method": "r²SCAN+rVV10", "program": "dft", "energy_above_hull_meV_per_atom": 2, "magnetic_order": "none"}, "notes_on_the_results": {"notes": ["Every transition is moved up by 0.66 eV, which makes the least direct gap 5.55 eV, as in HSE06. That is also its band gap.", "The transition across r²SCAN+rVV10's least direct gap, at Γ, is allowed: its Kane energy 2|p|²/m is 3.64 eV, as a mean over polarisations (5.5 across c and 0.00 along c). That is summed over the 2 transitions within about 0.03 eV of the lowest. Another strong transition lies only 0.08 eV higher, and isn't counted.", "Some polarisation reaches 1 per μm at 5.57 eV, and at 5.65 eV all of them do, a spread of 0.08 eV. By axis, it is first reached at 5.57 eV across c and 5.65 eV along c.", "Up to 13 eV, the mean ε₂, smoothed by 0.1 eV, has a peak of 4.3 at 8.5 eV.", "Spin–orbit coupling, which is left out, narrows the least direct gap by 0.18 eV, and may move the onsets by as much."]}, "run_times": {"this_property": ["HSE06 single point (22 atoms, 2×2×2 k-mesh): 9 s on 32 vCPUs (AMD EPYC).", "r²SCAN+rVV10 single point with independent-particle optics (22 atoms, 3×3×3 k-mesh, 248 bands, k·p interpolation between the k-points): 3.9 min on 4 vCPUs (Intel Xeon).", "r²SCAN+rVV10 single point with independent-particle optics (22 atoms, 3×3×3 k-mesh, 1 k-point for the optics, 88 empty bands): 1.9 min on 4 vCPUs (Intel Xeon).", "Together these used 28 vCPU-minutes."]}}